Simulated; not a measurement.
{"formula": "Sc4Mg3Zn", "space_group": "P4/mmm", "property": "plasma frequency and Fermi velocity", "method": {"name": "r²SCAN", "program": "The DFT code and BoltzTraP2 26.3.1", "known_error": "In our tests on 28 metals, its plasma frequencies missed the measured ones by 13% in the median and were mostly too high, most of all in the magnets Fe and FeSn, at 1.7 and 2.6 times the measured."}, "notes": ["BoltzTraP2 interpolated the bands from 420 irreducible k-points. The sums over the Fermi surface are at 300 K, without spin–orbit coupling. The plasma frequency is Drude's, unscreened. All electrons are taken to have one mean free path λ, which isn't calculated. Correlations that make electrons heavier are left out.", "These are the figures of the magnetic order that is given, and can change much with that order."], "caution": "The crystal's structure or ground state is in some doubt; see the notes after the results.", "structure": {"cell": {"a": 3.468, "c": 14.659}, "sites": [["Sc", "2g", 0, 0, 0.1306], ["Sc", "2g", 0, 0, 0.3925], ["Mg", "1c", 0.5, 0.5, 0], ["Mg", "2h", 0.5, 0.5, 0.2597], ["Zn", "1d", 0.5, 0.5, 0.5]], "relaxed_in": "r²SCAN", "starting_structure": "a calculated one from the Alexandria database"}, "values": {"plasma_frequency_eV": 2.91, "rms_fermi_velocity_1e5_m_per_s": 2.93, "resistivity_times_mean_free_path_1e-16_ohm_m2": 19.4, "lowest_plasma_frequency_eV": 2.52, "highest_plasma_frequency_eV": 3.09, "resistivity_times_mean_free_path_along_best_axis_1e-16_ohm_m2": 16.8, "resistivity_times_mean_free_path_along_worst_axis_1e-16_ohm_m2": 28.1}, "ground_state": {"method": "r²SCAN", "program": "dft", "energy_above_hull_meV_per_atom": 10, "magnetic_order": "antiferromagnetic", "kind_of_order_is_decided_in_this_method": false}, "notes_on_the_results": {"notes": ["The plasma frequency is 3.09 eV in the ab plane and 2.52 along c, with a root mean square of 2.91. On their own k-mesh, these sums have 0.84 states per eV and atom at the Fermi level.", "The resistivity times λ is 16.8 × 10⁻¹⁶ Ω m² in the ab plane and 28.1 along c, with a harmonic mean of 19.4.", "The remaining notes are on the crystal's structure and ground state.", "The magnetic order is undecided, since the lowest states are too close to rank with confidence. DFT often gives a metal weak moments that the real one lacks, so this one's may not be real."]}, "run_times": {"this_property": ["r²SCAN single point with band energies, 7 runs (16 atoms, 242 k-points, spin-polarised): from 21 s (bands at 36 k-points) to 1.7 min (bands at 420 k-points) on 16 vCPUs (AMD EPYC), summing to 7.2 min.", "BoltzTraP2, band interpolation and Boltzmann transport, 4 runs (16 atoms, 32 bands): from 4 s (36 irreducible k-points) to 8 s (420 irreducible k-points) on 4 vCPUs (AMD EPYC), summing to 24 s.", "Together these used 1.9 vCPU-hours."]}}